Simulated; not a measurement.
{"formula": "Ca3SiO5", "space_group": "Cm", "property": "orbital make-up of the electronic states", "method": {"name": "r²SCAN, with Löwdin's projections of the states", "program": "our DFT code", "known_error": "In our tests on 61 crystals, our DFT code and VASP agreed within 0.05 eV on a centre and 1 point on a share nine times in ten, but another choice of orbitals often changes a share by 10 to 60% of itself, and typically moves a centre by 0.1 eV, or by 0.3 for an early metal's d and 0.7 for a metal's p."}, "notes": ["Our DFT code projects the states on free atoms' orbitals, made orthogonal by Löwdin's method, and our own script averages over energy, so counts and shares are approximate.", "A shell's centre is the mean energy of the middle 80% of its filled states, over all its element's atoms, and its marks are the means around their 10% and 90% points. Its count includes its share of the bonds, so a formally empty shell has one too.", "What a shell has below the lowest energy that is counted, as in the 2s bands of N, O and F, is left out, so its count can be short.", "Energies are from the valence-band top, and states are counted down to −12 eV. A shell may have gaps between its marks, so its centre is a mean and needn't be a level. Weight in a distant band can pull a mark far out, and the centre too.", "The shares of the highest filled and the lowest empty state are means over any states that are degenerate with them. Those within 0.3 eV can differ, since a flatter band nearby can outweigh that state.", "The empty d shell of Ca is projected on for the shares, and not for the counts.", "The d shell of Ca is wide enough to take in part of the neighbours' states, so its weight in the filled states can be too high.", "The remaining notes are on the crystal's structure and ground state.", "The gap in r²SCAN is typically 20 to 30% too narrow, by our tests."], "caution": "Some of these results are doubtful; see the notes after them.", "structure": {"cell": {"a": 12.198, "b": 7.082, "c": 9.198, "beta": 116.02}, "sites": [["Ca", "2a", 0, 0, 0], ["Ca", "2a", 0.146, 0, 0.614], ["Ca", "2a", 0.4157, 0, 0.352], ["Ca", "4b", 0.1794, 0.2476, 0.3079], ["Ca", "4b", 0.2067, 0.2384, 0.9472], ["Ca", "4b", 0.4219, 0.261, 0.6595], ["Si", "2a", 0.4699, 0, -0.0006], ["Si", "2a", 0.6903, 0, 0.6613], ["Si", "2a", 0.8934, 0, 0.2941], ["O", "2a", 0.0223, 0, 0.2754], ["O", "2a", 0.0526, 0, 0.7849], ["O", "2a", 0.2143, 0, 0.1543], ["O", "2a", 0.2956, 0, 0.5224], ["O", "2a", 0.3206, 0, 0.9004], ["O", "2a", 0.5227, 0, 0.1982], ["O", "2a", 0.7483, 0, 0.5312], ["O", "2a", 0.7667, 0, 0.1289], ["O", "2a", 0.7996, 0, 0.8441], ["O", "4b", 0.0202, 0.3113, 0.9476], ["O", "4b", 0.1077, 0.3141, 0.6426], ["O", "4b", 0.3893, 0.3111, 0.3924]], "relaxed_in": "r²SCAN", "starting_structure": "a calculated one from the Alexandria database"}, "values": {"filled_shells": {"Si 3p": {"electrons_per_atom": 0.9, "centre_eV": -3.98, "lower_mark_eV": -4.3, "upper_mark_eV": -2.7}, "O 2p": {"electrons_per_atom": 5.3, "centre_eV": -2.08, "lower_mark_eV": -4.5, "upper_mark_eV": -0.5}}, "shares_within_0.3_eV_of_the_valence_band_top_percent": {"O 2p": 91, "Ca 3d": 6, "the rest": 3}, "shares_within_0.3_eV_of_the_conduction_band_bottom_percent": {"Ca 3d": 14, "O 2p": 4, "Si 3p": 2, "the rest": 80}, "shares_of_the_highest_filled_state_percent": {"O 2p": 94, "Ca 3d": 4, "the rest": 2}, "shares_of_the_lowest_empty_state_percent": {"Ca 3d": 12, "Si 3p": 2, "O 2p": 2, "the rest": 85}}, "ground_state": {"method": "r²SCAN", "program": "our DFT code", "energy_above_hull_meV_per_atom": 56, "magnetic_order": "none"}, "notes_on_the_results": {"notes": ["The rest of the states lies in shells that aren't named, such as most elements' outer s, or in no orbital, as between the atoms. At the conduction-band bottom it is so large that the named shells are a poor description. Most metals' empty p shells aren't projected on, so their neighbours' counts and shares take in part of that weight.", "The remaining notes are on the crystal's structure and ground state.", "Another structure of this formula, one from the Materials Project in space group P-1, lies 40 meV per atom below the crystal."]}, "run_times": {"this_property": ["Our DFT code, r²SCAN single point with density of states, 2 runs (27 atoms, 75 k-points, 700-point k-mesh for the density of states): 1.8 to 2.0 min each on 16 vCPUs (AMD EPYC).", "Of these, the runs added for the analysis of the shells (methods run: r²SCAN) used 29 vCPU-minutes.", "Of these, the runs added for the analysis of the band edges (methods run: r²SCAN) used 32 vCPU-minutes.", "A calculation may also rest on runs that weren't added for it."]}}